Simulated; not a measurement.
{"formula": "Li2(NH3)8Te2", "space_group": "P-1", "property": "effective masses", "method": {"name": "r²SCAN+rVV10 without spin–orbit coupling or phonons, as the bare bands' conductivity masses, averaged over each edge's carriers at 300 K", "program": "The DFT code and BoltzTraP2 26.3.1"}, "notes": ["A carrier's mass is the harmonic mean over directions.", "The distance to the next band is the least at one k-point, among the states within 0.1 eV of the edge.", "Spin–orbit coupling on its heavy atoms can change the masses markedly.", "Values are capped at 50 mₑ. A heavier mass is only rough, and the interpolation's noise can make it far too light.", "Coordinates of k are in the reciprocal axes of the conventional cell.", "The remaining notes are on the crystal's structure and ground state.", "With spin–orbit coupling a gap in r²SCAN+rVV10 is usually too narrow, so it needn't be nearer the real one than the gap without."], "caution": "Some of these results are doubtful; see the notes after them.", "values": {"electron_mass_mₑ": 1.4, "electron_masses_by_direction_mₑ": {"at 8° from [10−1]": 0.61, "at 21° from b": 3.3, "at 13° from [1−11]": 7.7}, "electron_density_of_states_mass_mₑ": 2.9, "effective_density_of_conduction_states_at_300_K_per_cm3": 1.2e+20, "conduction_bottom_at": "near k = (−0.13, 0.11, 0.32)", "distance_to_the_next_conduction_band_eV": 1.55, "hole_mass_mₑ": 13, "hole_masses_by_direction_mₑ": {"at 2° from [10−1]": 6.1, "at 17° from [101]": 21, "at 12° from the normal to the ac plane": "over 50"}, "hole_density_of_states_mass_mₑ": 13, "effective_density_of_valence_states_at_300_K_per_cm3": 1.2e+21, "valence_top_at": "zone-boundary point k = (0.5, 0, 0.5)", "distance_to_the_next_valence_band_eV": 0.0}, "structure": {"cell": {"a": 6.648, "b": 7.193, "c": 8.372, "alpha": 77.09, "beta": 66.33, "gamma": 86.26}, "sites": [["Li", "2i", 0.2021, 0.419, 0.2074], ["N", "2i", 0.0469, 0.6879, 0.5522], ["N", "2i", 0.092, 0.6607, 0.0799], ["N", "2i", 0.2631, 0.1674, 0.1141], ["N", "2i", 0.4713, 0.4829, 0.2519], ["H", "2i", 0.0284, 0.7274, 0.1847], ["H", "2i", -0.0392, 0.6382, 0.0525], ["H", "2i", 0.0355, 0.2285, 0.5166], ["H", "2i", 0.1146, 0.0959, 0.1716], ["H", "2i", 0.1434, 0.6033, 0.4708], ["H", "2i", 0.1516, 0.7781, 0.5623], ["H", "2i", 0.1874, 0.7622, -0.027], ["H", "2i", 0.3359, 0.1439, 0.9878], ["H", "2i", 0.356, 0.0969, 0.1801], ["H", "2i", 0.3941, 0.5303, 0.8589], ["H", "2i", 0.4972, 0.6059, 0.2836], ["H", "2i", 0.4767, 0.3738, 0.3521], ["Te", "2i", 0.3546, 0.0573, 0.6528]], "relaxed_in": "r²SCAN+rVV10", "starting_structure": "a measured one from the Crystallography Open Database"}, "ground_state": {"method": "r²SCAN+rVV10", "program": "dft", "energy_above_hull_meV_per_atom": 0, "magnetic_order": "none"}, "notes_on_the_results": {"notes": ["Holes, whose edge lies at the zone-boundary point k = (0.5, 0, 0.5): 6.07 mₑ at 2° from [10−1], 21.1 at 17° from [101] and 86 at 12° from the normal to the ac plane, with a harmonic mean of 13.4. Their density-of-states mass, with all bands and valleys, is 13.2 mₑ. At the edge's own wavevector, the next band lies 0.07 eV lower. Among the states within 0.1 eV of the edge, that vertical distance falls to zero.", "The remaining notes are on the crystal's structure and ground state.", "In our tests on crystals of molecules, so narrow a gap in r²SCAN+rVV10 was typically 25 to 40% narrower than HSE06's, which may itself be too narrow."], "on_the_method": {"known_error": "We have no test on crystals of molecules or on bands as narrow as its holes', whose masses depend strongly on the functional, and whose real carriers often hop as small polarons."}}, "run_times": {"this_property": ["r²SCAN+rVV10 single point with band energies, 6 runs (36 atoms, 36 k-points): from 7 s (bands at 2 k-points) to 24 s (bands at 320 k-points) on 16 vCPUs (AMD EPYC), summing to 91 s.", "BoltzTraP2, band interpolation and Boltzmann transport (36 atoms, 3 bands, 594 irreducible k-points): 8 s on 4 vCPUs (AMD EPYC).", "Together these used 25 vCPU-minutes."]}}